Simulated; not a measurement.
{"formula": "Ba3SrSn2O6", "space_group": "P-3m1", "property": "elastic stiffness", "method": {"name": "r²SCAN, from the stresses under small strains with the atoms relaxed, at 0 K", "program": "dft", "known_error": "In our tests of r²SCAN on semiconductors and insulators without moments, the bulk modulus was typically 6% from the measured one (167 crystals), and the shear modulus 4%, mostly too high (57)."}, "notes": ["The values leave out spin–orbit coupling.", "The remaining notes are on the crystal's structure and ground state.", "The gap in r²SCAN is typically 20 to 30% too narrow, by our tests."], "caution": "Some of these results are doubtful; see the notes after them.", "values": {"bulk_modulus_GPa": null, "shear_modulus_GPa": null, "young_modulus_GPa": null, "poisson_ratio": null, "elastically_stable": null, "elastic_constants_GPa": null, "density_g_per_cm3": 5.75}, "structure": {"cell": {"a": 6.256, "c": 7.099}, "sites": [["Ba", "1a", 0, 0, 0], ["Ba", "2d", "1/3", "2/3", 0.3818], ["Sr", "1b", 0, 0, 0.5], ["Sn", "2d", "1/3", "2/3", 0.8617], ["O", "6i", 0.1772, 0.8228, 0.7043]], "relaxed_in": "r²SCAN", "starting_structure": "a calculated one from the Alexandria database"}, "ground_state": {"method": "r²SCAN", "program": "dft", "energy_above_hull_meV_per_atom": 14, "magnetic_order": "none"}, "notes_on_the_results": {"notes": ["A strain of about 1% moves atoms by up to 0.17 Å, too far for the stresses to be taken as linear in it, so there are no reliable elastic constants. The crystal is very soft along that motion, or unstable. Atoms of the site O move furthest, one of them roughly along [1−11], under the strain ε₃ = +1%, ε₄ = +0.8%, ε₅ = −1.3% (x along a and y in the plane of a and b).", "A linear fit to the stresses all the same gives, in GPa, C₁₁ = 66.6, C₁₂ = 79.3, C₁₃ = 27.7, C₃₃ = 116, C₄₄ = −17.4, C₁₄ = −46.5 (atoms relaxed under strains of about 1%, x along a and y in the plane of a and b). By those the crystal would be mechanically unstable. These numbers may be far off, and don't count as results."]}, "run_times": {"this_property": ["r²SCAN relaxation in a fixed cell for the elastic constants, 3 runs (12 atoms, 100 k-points): from 19 s (6 steps) to 47 s (7 steps) on 4 vCPUs, summing to 1.7 min.", "r²SCAN relaxation in a fixed cell for the elastic constants (12 atoms, 100 k-points, 7 steps): 11 s on 16 vCPUs (AMD EPYC).", "Together these used 9.8 vCPU-minutes."]}}